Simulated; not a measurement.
{"formula": "Zn2Mn(PO4)2", "space_group": "P2_1/c", "property": "electric field gradients and quadrupole couplings", "method": {"name": "r²SCAN+U (U = 1.7 eV on Mn)", "program": "dft", "known_error": "In our tests on 74 crystals, none a known magnet or with a U, 83 quadrupole couplings lay typically 10% from the measured ones, but small ones can be far off, and in four salts with nearly degenerate d orbitals Fe's Mössbauer splittings were mostly 1.6 to 3 times too large."}, "notes": ["The gradients are for atoms at rest. Vzz is the tensor's principal value of largest size. A coupling is the size of eQVzz/h, for the isotope's tabulated quadrupole moment Q (Stone, IAEA, INDC(NDS)-0833, 2021). A site's number counts its element's sites in the structure's order.", "The gradients are those of the magnetic state, whose order, uneven filling of the orbitals or slight distortion can give a site a gradient or an asymmetry that the structure's symmetry forbids. Where it makes a site's atoms differ, the largest is given. An NQR line leaves out the hyperfine field of that order, which would split it.", "The remaining notes are on the crystal's structure and ground state.", "In our tests on oxides of divalent Mn or Ni, the gap in r²SCAN with a U was mostly too narrow, by up to 1.8 eV.", "r²SCAN+U can choose the wrong magnetic order, or give one to a crystal that really has none."], "caution": "Some of these results are doubtful; see the notes after them.", "values": {"sites": {"Zn": {"Vzz_1e21_V_per_m2": 5.26, "asymmetry": 0.49, "isotope": "67Zn", "quadrupole_coupling_size_MHz": 15.5, "highest_NQR_line_MHz": 4.46}, "Mn": {"Vzz_1e21_V_per_m2": -5.26, "asymmetry": 0.39, "Vzz_axis": "towards a neighbouring O", "isotope": "55Mn", "quadrupole_coupling_size_MHz": 41.9, "highest_NQR_line_MHz": 12.2}, "P": {"Vzz_1e21_V_per_m2": -1.36, "asymmetry": 0.56}, "O1": {"Vzz_1e21_V_per_m2": 8.54, "asymmetry": 0.73, "isotope": "17O", "quadrupole_coupling_size_MHz": 5.29, "highest_NQR_line_MHz": 1.46}, "O2": {"Vzz_1e21_V_per_m2": 9.26, "asymmetry": 0.86, "isotope": "17O", "quadrupole_coupling_size_MHz": 5.73, "highest_NQR_line_MHz": 1.55}, "O3": {"Vzz_1e21_V_per_m2": 8.87, "asymmetry": 0.07, "isotope": "17O", "quadrupole_coupling_size_MHz": 5.49, "highest_NQR_line_MHz": 1.65}, "O4": {"Vzz_1e21_V_per_m2": 9.63, "asymmetry": 0.71, "isotope": "17O", "quadrupole_coupling_size_MHz": 5.96, "highest_NQR_line_MHz": 1.66}}}, "structure": {"cell": {"a": 5.058, "b": 8.61, "c": 8.758, "beta": 120.45}, "sites": [["Zn", "4e", 0.0442, 0.134, 0.6208], ["Mn", "2a", 0, 0, 0], ["P", "4e", 0.3342, 0.6949, 0.3011], ["O", "4e", 0.1759, 0.6433, 0.7461], ["O", "4e", 0.1804, 0.5835, 0.1396], ["O", "4e", 0.2886, 0.6365, 0.45], ["O", "4e", 0.3231, 0.2038, 0.1392]], "relaxed_in": "r²SCAN+U (U = 1.7 eV on Mn)", "starting_structure": "a guess, made by putting other elements into another crystal's structure, and relaxing or resizing it with learned potentials"}, "ground_state": {"method": "r²SCAN+U", "program": "dft", "energy_above_hull_meV_per_atom": 0, "magnetic_order": "antiferromagnetic"}, "notes_on_the_results": {"notes": ["By Löwdin's projections, Mn's d orbitals hold 5.19 electrons, and dxy + dx²−y² − (dxz + dyz)/2 − dz² is −0.02, with z along the axis of Vzz. These counts move charge from anions to cations, so they compare only between sites with like neighbours, and to about 0.03 electron. A positive imbalance makes Vzz more positive, but uneven p orbitals, which aren't counted, often outweigh it.", "Where the asymmetry is near 1, Vzz's sign and axis say little."]}, "run_times": {"this_property": ["r²SCAN+U single point with electric field gradients (26 atoms, 120 k-points, spin-polarised): 39 s on 16 vCPUs (AMD EPYC).", "r²SCAN+U single point (26 atoms, 120 k-points, spin-polarised): 56 s on 16 vCPUs (AMD EPYC).", "Together these used 25 vCPU-minutes."]}}